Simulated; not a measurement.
{"formula": "Sr4CrNb3O12", "space_group": "Im-3m", "property": "relaxed structure and formation energy", "method": {"name": "r²SCAN+U (U = 1 eV on Cr)", "program": "dft", "known_error": "On oxides and halides with a U in our tests, it missed measured formation enthalpies by 0.03 eV per atom and volumes by 1% on average. Its competing phases and elements may have used any of our builds. Put on one zero, their energies agreed within 0.13 meV per atom in nine of ten, but about one magnetic run in fifty ended in another state."}, "notes": ["A learned potential took the relaxation's first steps, and DFT finished it. No distortion of lower symmetry was looked for, except any that an order of spins or orbitals brings, so the crystal may be unstable against one.", "The hull is built from a list of measured and predicted phases of these elements, in the same method. Most of those were relaxed by a learned potential and then loosely by DFT, which in a few left the potential's cell as it was.", "The energies of the metals with a U, and of O₂, F₂ and Cl₂, each have a shift that is fitted to measured formation enthalpies.", "The states at the Fermi level are averaged over about 0.1 eV.", "A label such as O1 counts that element's sites, in the structure's order.", "The formation energy is relative to fcc Sr (ferromagnetic in r²SCAN, unlike the real metal; the moments lower that metal by about 8 meV per Sr atom), Cr's fitted energy, bcc Nb and O₂'s fitted energy.", "Our list of phases has no other structure of this formula, so none was compared.", "r²SCAN+U can choose the wrong magnetic order, or give one to a crystal that really has none."], "caution": "Some of these results are doubtful; see the notes after them.", "values": {"formation_energy_eV_per_atom": -3.142, "energy_above_hull_meV_per_atom": 27, "band_gap_eV": 0.0, "states_at_fermi_level_per_eV_per_atom": 0.19, "unenhanced_sommerfeld_coefficient_mJ_per_K2_per_mol_of_atoms": 0.44, "density_g_per_cm3": 5.68, "volume_Å3_per_atom": 12.77, "magnetic_order": "ferrimagnetic", "kind_of_order_is_decided_in_this_method": true, "net_moment_μB_per_formula_unit": 1.0, "dimensions_of_bonding": 3, "is_polar": false, "nearest_neighbours_Å": {"Cr–O": 2.0, "Nb–O": 2.0, "Sr–O": 2.83}, "neighbours": {"Sr": "12 O at 2.83 Å [SrO₁₂ cuboctahedron]", "Cr": "6 O at 2.00 Å [CrO₆ octahedron]", "Nb": "6 O at 2.00 Å [NbO₆ octahedron]", "O1": "2 Nb at 2.00 Å (180° apart) and 4 Sr at 2.83 Å", "O2": "1 Cr at 2.00 Å, 1 Nb at 2.00 Å (Cr–O–Nb 180°) and 4 Sr at 2.83 Å"}, "shortest_distances_of_other_pairs_Å": {"Sr–Cr": 3.46, "Sr–Nb": 3.46, "Sr–Sr": 4.0, "Cr–Nb": 4.0, "Nb–Nb": 4.0}, "lowest_mixture_of_other_formulas": [{"formula": "Sr5Nb4O15", "space_group": "P-3c1", "share_of_atoms": 0.8, "formation_energy_eV_per_atom": -3.308, "structure_is_from": "the Materials Project"}, {"formula": "Sr2CrNbO6", "space_group": "Fm-3m", "share_of_atoms": 0.167, "formation_energy_eV_per_atom": -3.135, "structure_is_from": "the Materials Project"}, {"formula": "Cr", "share_of_atoms": 0.033}], "energy_above_that_mixture_meV_per_atom": 27}, "structure": {"cell": {"a": 7.994}, "sites": [["Sr", "8c", 0.25, 0.25, 0.25], ["Cr", "2a", 0, 0, 0], ["Nb", "6b", 0, 0.5, 0.5], ["O", "12d", 0.25, 0, 0.5], ["O", "12e", 0.2496, 0, 0]], "relaxed_in": "r²SCAN+U (U = 1 eV on Cr)", "before_relaxation": {"source": "a calculated one from the Alexandria database", "space_group": "Im-3m", "cell": {"a": 8.106}, "sites": [["Sr", "8c", 0.25, 0.25, 0.25], ["Cr", "2a", 0, 0, 0], ["Nb", "6b", 0, 0.5, 0.5], ["O", "12d", 0.25, 0, 0.5], ["O", "12e", 0.2496, 0, 0]]}}, "notes_on_the_results": {"notes": ["Through its 12 O, Sr shares faces with 6 Sr, 2 Cr and 6 Nb, and corners with 12 Sr. Through its 6 O, Cr shares faces with 8 Sr, and corners with 6 Nb. Through its 6 O, Nb shares faces with 8 Sr, and corners with 2 Cr and 4 Nb (Nb–O–Nb 180°).", "The lowest calculated mixture of competing phases rests on the fitted energy of Cr, with which that metal's compounds are usually off by 0.1 eV for each of its atoms, and seldom by over 0.3. Alloys and other metal-rich compounds of Cr are left out in r²SCAN+U, and one of them might lower the mixture.", "Occupations of the d shells' natural orbitals, out of 1 for each spin, with U = 1 eV on Cr: Cr, majority 0.97 × 3, 0.29 × 2 and minority 0.23 × 2, 0.14 × 3.", "The electrons with a U may settle in several states, and this is the lowest that a search found in this cell.", "Its Fermi level lies about 1.0 eV above a gap of about 1.5 eV, with 2 electrons between them for every 20 atoms.", "The crystal comes out as a metal with its U, which suits insulators: a U favours moments, and an order of charges or orbitals that would open a gap can be missed."]}, "run_times": {"relaxation_and_ground_state": ["The learned potential PET-OMat, first guess at the structure, which DFT may not use (20 atoms): 8 s on 4 vCPUs (AMD EPYC).", "r²SCAN+U single point, 10 runs (20 atoms): from 6 s (3×3×3 k-mesh, spin-polarised, light settings) to 18 s (5×5×5 k-mesh, spin-polarised, light settings) on 4 vCPUs (AMD EPYC), summing to 1.9 min.", "r²SCAN+U single point, 9 runs (spin-polarised): from 10 s (20 atoms, 5×5×5 k-mesh, light settings) to 2.8 min (80 atoms, 147 k-points) on 16 vCPUs (AMD EPYC), summing to 7.0 min.", "r²SCAN+U search for the lowest filling of the orbitals, 2 runs (20 atoms, 3×3×3 k-mesh, spin-polarised, light settings): 6 to 11 s each on 4 vCPUs (AMD EPYC).", "r²SCAN+U relaxation, 4 runs (spin-polarised): from 16 s (20 atoms, 7×7×7 k-mesh, 4 steps) to 3.4 min (80 atoms, 48 k-points, 5 steps) on 16 vCPUs (AMD EPYC), summing to 4.3 min.", "r²SCAN+U single point with band energies, 2 runs (20 atoms, 7×7×7 k-mesh, spin-polarised): 12 s (bands at 20 k-points) and 19 s (bands at 50 k-points) on 16 vCPUs (AMD EPYC).", "Together these used 3.3 vCPU-hours."]}}